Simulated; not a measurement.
{"material": "amorphous SiO₂/largely crystalline HfO₂ with an oxide layer of 50% P and 50% Zr", "family": "dipole layers between amorphous silica and largely crystalline hafnia", "design": {"dopant": "Zr", "codopant": "P", "share": 50}, "added_cations_1e14_per_cm2": {"P": 3.63, "Zr": 3.63}, "method": "Learned potentials made this structure. NEP89 quenched the two films, and PET-MAD relaxed them, and then, with every mass set to 25 u, melted the middle of the stack at 5000 K, held it at 3200 K for 4.5 ps, cooled it to 1400 K in 9 ps and then to 100 K, and relaxed it. r²SCAN at 500 eV (PAW, Γ point, dipole correction) then relaxed it for up to 12 steps, towards 0.12 eV/Å. Atoms tagged 0 stayed where the potentials put them, and those tagged 2 moved as one body. The undoped stacks' and crystalline oxides' values were calculated beforehand in the DFT code, with the same PAW files. A threshold shift is the vacuum step of a blank, which is the same stack with a layer of HfO₂, less this stack's. In trials with P alone, no chain of bonds joined the silica to the hafnia in 3 of 16 cells. The shift of such a cell is that of two separate faces with the oxide between them, and not of a bonded gate stack.", "check_against_measurements": "This method missed its check: for six elements, differences between mean shifts were 0.32 V off, where 0.25 was allowed and predicting no change gives 0.44. That supports a large change's direction, and not its size. The other quantities are unchecked. No measured shift was compared for P. No measured shift was compared for Zr.", "limits": "There is no silicon channel, gate metal or fixed charge, and the layer was put at the interface by hand. The potentials have no explicit long-range electrostatics. PET-MAD's energies favour large dipoles more than r²SCAN's do, so it probably exaggerates differences between layers. The slab's free faces can set its gap. The melt's height is fixed by an assumed volume for each oxide, which the added thickness mostly repeats.", "note": "This is one small glass. Its step scatters from glass to glass by 0.6 to 1.2 V, depending on the layer, so only the mean of many is a prediction. A state's shares are as the DFT code divides it among the atoms, and another division would give other shares.", "zero_of_the_shifts": "The blank only adds HfO₂ to HfO₂, which should shift nothing, yet its vacuum step lies 0.26 ± 0.05 V from that of the stack with no layer, for an unknown cause. So the zero of these shifts is unsure by about that much, and those from the blank were mostly more negative than the measured ones.", "threshold_shift_of_all_cells_V": {"mean": -0.347, "standard_error": 0.082, "cells": 127, "mean_from_the_stack_with_no_layer": -0.082}, "r2SCAN": {"vacuum_step_hafnia_less_silica_eV": -0.54, "slab_gap_eV": 3.724, "highest_filled_state_shares": {"O": 0.95, "Si": 0.0, "Hf": 0.05, "P": 0.0, "Zr": 0.0}, "lowest_empty_state_shares": {"O": 0.31, "Si": 0.02, "Hf": 0.01, "P": 0.01, "Zr": 0.65}, "threshold_shift_V": -1.053, "largest_force_left_eV_per_angstrom": 0.357, "dopants": {"P": {"effective_coordination_number": 3.94, "oxygen_bond_angstrom": 1.542, "share_of_its_oxygens_on_Si": 0.12, "share_of_its_oxygens_on_Hf": 0.44}, "Zr": {"effective_coordination_number": 4.16, "oxygen_bond_angstrom": 2.0, "share_of_its_oxygens_on_Si": 0.25, "share_of_its_oxygens_on_Hf": 0.25}}, "Si_O_Si_bridges": 45, "oxygens_on_one_Si": 6, "O_O_bonds": 0}, "structure_from_the_learned_potentials": {"cell_angstrom": [10.5, 10.5, 30.0], "elements": "O O O Si O Si O Si O O O Si Si O Si O Si O O Si O O O Si Si O O O Si Si O Si O Si O Si O Si O Si O O Si O Si O O O O Si O O O O O O O O O O Si O Si O Si O O O O O Si O O O O O Hf O Hf Hf Hf Hf O O O O Hf O O Hf O O Hf O O Hf O O Hf O O O Hf O O O O Hf O Hf Hf O O O Hf O Hf O Hf O Hf O O Hf O O O O O O O O O O Hf Hf O Hf O Hf O O Hf O O O O O O O O O O O P O O P O O O P Zr O O O P Zr Zr Zr", "tags": "00010110010111000001011011011100011010101001101101001010110000110101000111112111221121212222221222112111212122122211121211122221211211212212211211111111111111111111111111", "positions_angstrom": [[5.747, 2.725, 7.769], [1.735, 3.892, 5.8], [0.318, 4.396, 7.946], [6.156, 3.2, 9.29], [6.294, 5.914, 7.629], [4.822, 4.144, 11.869], [1.67, 3.944, 10.362], [0.259, 4.372, 6.319], [9.318, 0.576, 5.538], [8.651, 5.312, 13.163], [5.131, 6.697, 5.533], [9.756, 8.743, 11.444], [0.7, 4.923, 9.404], [0.262, 2.435, 12.177], [8.843, 1.992, 6.198], [10.344, 5.91, 5.916], [7.461, 5.685, 8.731], [9.013, 8.357, 6.178], [1.593, 8.544, 7.902], [6.866, 8.042, 10.6], [6.5, 4.325, 5.578], [5.759, 8.913, 9.77], [9.924, 10.162, 12.267], [5.953, 2.95, 6.18], [1.582, 8.004, 9.429], [6.256, 7.959, 12.101], [3.918, 0.04, 8.765], [9.952, 4.692, 10.502], [10.017, 6.133, 13.298], [4.278, 8.959, 9.098], [9.634, 3.344, 5.709], [9.035, 6.769, 6.38], [1.346, 0.962, 8.571], [0.498, 3.902, 11.522], [5.091, 2.581, 12.323], [6.416, 5.857, 5.999], [0.403, 8.672, 10.3], [2.049, 9.017, 6.42], [6.582, 1.945, 10.239], [10.226, 0.905, 8.601], [7.096, 6.551, 10.034], [4.352, 7.884, 7.872], [3.193, 3.701, 6.528], [1.317, 6.404, 9.379], [7.38, 4.352, 13.213], [0.735, 9.336, 5.562], [3.056, 8.386, 10.032], [6.098, 4.991, 12.473], [9.304, 1.963, 7.767], [6.529, 1.932, 11.87], [8.743, 6.346, 7.953], [9.842, 10.011, 7.875], [0.706, 5.012, 12.762], [4.4, 3.028, 5.615], [8.309, 8.777, 10.696], [3.531, 5.275, 7.009], [5.046, 4.061, 10.205], [3.521, 4.74, 12.641], [7.236, 1.981, 5.863], [2.794, 10.474, 6.527], [9.833, 9.723, 6.275], [7.792, 6.409, 5.425], [0.27, 0.887, 11.595], [7.681, 2.911, 12.511], [3.943, 6.858, 6.635], [9.984, 1.065, 10.18], [7.516, 4.09, 9.048], [9.839, 7.446, 12.402], [2.828, 7.73, 5.822], [3.059, 2.506, 7.65], [2.815, 0.906, 7.88], [6.709, 0.454, 12.463], [0.011, 1.585, 16.014], [0.019, 0.056, 18.465], [1.555, 5.896, 16.721], [2.013, 8.114, 20.855], [0.404, 5.645, 24.145], [2.389, 3.456, 15.103], [9.107, 4.11, 19.429], [0.455, 1.473, 20.387], [2.155, 8.31, 23.04], [7.403, 5.646, 24.145], [10.366, 2.581, 18.769], [2.551, 0.448, 17.188], [7.404, 6.898, 22.561], [5.517, 0.389, 20.241], [9.153, 8.309, 23.043], [5.324, 5.603, 20.226], [7.401, 4.174, 22.757], [5.65, 3.058, 23.047], [0.402, 9.424, 22.757], [9.152, 4.498, 24.572], [7.404, 0.394, 24.151], [7.401, 1.647, 22.569], [7.659, 0.034, 18.858], [0.403, 0.393, 24.151], [5.658, 9.746, 24.572], [2.153, 4.496, 24.575], [10.081, 6.67, 16.881], [2.076, 2.712, 20.957], [7.406, 9.427, 22.754], [5.691, 8.056, 20.864], [7.32, 6.584, 20.504], [5.754, 2.849, 20.897], [5.648, 1.69, 24.523], [7.463, 5.169, 19.097], [2.151, 6.938, 24.513], [0.468, 6.659, 20.398], [5.653, 6.941, 24.515], [3.902, 5.646, 24.143], [5.739, 3.968, 19.075], [3.9, 4.172, 22.755], [9.151, 9.745, 24.575], [9.154, 1.688, 24.523], [2.02, 9.518, 18.447], [9.252, 8.042, 20.94], [5.85, 9.237, 19.133], [2.15, 1.686, 24.526], [9.178, 9.233, 19.344], [5.65, 4.5, 24.569], [3.791, 1.718, 20.397], [0.312, 7.99, 18.622], [7.089, 8.907, 14.792], [2.151, 3.055, 23.05], [0.403, 6.897, 22.56], [3.903, 6.898, 22.56], [2.155, 9.744, 24.57], [9.24, 5.519, 20.867], [9.155, 6.939, 24.517], [9.274, 0.256, 20.741], [2.145, 5.658, 20.252], [0.403, 1.646, 22.568], [7.51, 7.969, 19.097], [2.429, 8.197, 16.853], [9.151, 3.058, 23.049], [3.677, 6.908, 20.243], [3.9, 1.647, 22.568], [5.656, 8.31, 23.041], [10.174, 5.553, 18.482], [3.905, 0.393, 24.15], [3.908, 9.426, 22.756], [9.148, 2.775, 20.989], [7.416, 1.361, 20.488], [0.403, 4.173, 22.758], [3.554, 6.384, 15.456], [7.536, 2.637, 18.94], [2.075, 0.381, 14.169], [0.123, 6.348, 14.767], [2.231, 0.398, 19.975], [1.847, 0.374, 11.726], [7.056, 4.128, 14.79], [8.287, 5.731, 16.328], [3.881, 8.76, 19.056], [4.148, 2.807, 18.818], [2.407, 9.977, 12.952], [3.717, 6.346, 18.037], [8.518, 3.32, 16.658], [7.531, 9.266, 16.241], [1.854, 8.614, 12.978], [3.97, 9.976, 12.912], [8.761, 8.42, 16.712], [7.507, 4.404, 16.265], [1.885, 1.56, 15.742], [6.256, 9.092, 17.074], [7.997, 0.232, 16.219], [6.201, 4.315, 17.033], [2.869, 6.723, 16.836], [5.869, 9.422, 13.269], [2.388, 5.155, 14.299], [9.141, 1.478, 17.418]]}, "structure_after_r2SCAN": {"cell_angstrom": [10.5, 10.5, 30.0], "elements": "O O O Si O Si O Si O O O Si Si O Si O Si O O Si O O O Si Si O O O Si Si O Si O Si O Si O Si O Si O O Si O Si O O O O Si O O O O O O O O O O Si O Si O Si O O O O O Si O O O O O Hf O Hf Hf Hf Hf O O O O Hf O O Hf O O Hf O O Hf O O Hf O O O Hf O O O O Hf O Hf Hf O O O Hf O Hf O Hf O Hf O O Hf O O O O O O O O O O Hf Hf O Hf O Hf O O Hf O O O O O O O O O O O P O O P O O O P Zr O O O P Zr Zr Zr", "tags": "00010110010111000001011011011100011010101001101101001010110000110101000111112111221121212222221222112111212122122211121211122221211211212212211211111111111111111111111111", "positions_angstrom": [[5.747, 2.725, 7.769], [1.735, 3.892, 5.8], [0.318, 4.396, 7.946], [6.187, 3.15, 9.273], [6.294, 5.914, 7.629], [4.79, 3.941, 11.802], [1.61, 3.952, 10.391], [0.259, 4.372, 6.319], [9.318, 0.576, 5.538], [8.571, 5.229, 12.982], [5.131, 6.697, 5.533], [9.72, 8.736, 11.364], [0.668, 4.93, 9.416], [0.193, 2.437, 12.18], [8.843, 1.992, 6.198], [10.344, 5.91, 5.916], [7.461, 5.685, 8.731], [9.013, 8.357, 6.178], [1.593, 8.544, 7.902], [6.842, 8.046, 10.56], [6.5, 4.325, 5.578], [5.749, 8.926, 9.734], [9.867, 10.134, 12.231], [5.953, 2.95, 6.18], [1.569, 8.008, 9.429], [6.185, 7.901, 12.028], [3.918, 0.04, 8.765], [9.905, 4.709, 10.498], [9.852, 6.156, 13.232], [4.264, 8.961, 9.091], [9.634, 3.344, 5.709], [9.035, 6.769, 6.38], [1.346, 0.962, 8.571], [0.42, 3.911, 11.542], [5.117, 2.387, 12.222], [6.416, 5.857, 5.999], [0.371, 8.73, 10.221], [2.049, 9.017, 6.42], [6.63, 1.844, 10.131], [10.226, 0.905, 8.601], [7.087, 6.551, 10.017], [4.352, 7.884, 7.872], [3.193, 3.701, 6.528], [1.275, 6.414, 9.389], [7.353, 4.217, 13.077], [0.735, 9.336, 5.562], [3.046, 8.376, 10.02], [6.033, 4.828, 12.39], [9.304, 1.963, 7.767], [6.564, 1.779, 11.758], [8.743, 6.346, 7.953], [9.842, 10.011, 7.875], [0.607, 4.981, 12.848], [4.4, 3.028, 5.615], [8.269, 8.8, 10.626], [3.531, 5.275, 7.009], [5.015, 3.928, 10.148], [3.458, 4.436, 12.565], [7.236, 1.981, 5.863], [2.794, 10.474, 6.527], [9.833, 9.723, 6.275], [7.792, 6.409, 5.425], [0.201, 0.885, 11.592], [7.698, 2.794, 12.361], [3.943, 6.858, 6.635], [9.952, 1.086, 10.167], [7.516, 4.09, 9.048], [9.782, 7.352, 12.177], [2.828, 7.73, 5.822], [3.059, 2.506, 7.65], [2.815, 0.906, 7.88], [6.726, 0.299, 12.346], [-0.268, 1.393, 15.777], [-0.456, -0.097, 18.288], [1.156, 5.206, 16.207], [1.488, 8.041, 20.458], [-0.146, 5.521, 23.863], [2.413, 3.005, 15.045], [8.61, 3.966, 19.096], [-0.058, 1.297, 20.16], [1.605, 8.185, 22.758], [6.853, 5.522, 23.863], [9.918, 2.418, 18.558], [2.148, -0.043, 17.092], [6.854, 6.774, 22.279], [4.946, 0.232, 19.929], [8.603, 8.185, 22.761], [4.845, 5.42, 19.983], [6.851, 4.05, 22.475], [5.1, 2.934, 22.765], [-0.148, 9.3, 22.475], [8.602, 4.374, 24.29], [6.854, 0.269, 23.869], [6.851, 1.523, 22.287], [7.129, -0.073, 18.602], [-0.147, 0.268, 23.869], [5.108, 9.622, 24.29], [1.603, 4.372, 24.292], [9.805, 6.622, 16.72], [1.546, 2.566, 20.66], [6.856, 9.302, 22.472], [5.124, 7.909, 20.601], [6.802, 6.434, 20.238], [5.172, 2.715, 20.601], [5.098, 1.566, 24.241], [6.966, 5.061, 18.793], [1.601, 6.814, 24.23], [-0.087, 6.475, 20.17], [5.103, 6.817, 24.233], [3.352, 5.521, 23.861], [5.252, 3.814, 18.744], [3.35, 4.048, 22.473], [8.601, 9.62, 24.293], [8.605, 1.564, 24.241], [1.496, 9.148, 18.506], [8.669, 7.874, 20.68], [5.294, 9.08, 18.849], [1.6, 1.562, 24.244], [8.596, 9.108, 19.112], [5.1, 4.376, 24.287], [3.282, 1.618, 20.109], [-0.288, 7.855, 18.499], [6.894, 8.671, 14.646], [1.601, 2.931, 22.768], [-0.147, 6.773, 22.278], [3.353, 6.774, 22.278], [1.606, 9.619, 24.288], [8.698, 5.355, 20.575], [8.605, 6.815, 24.235], [8.715, 0.116, 20.508], [1.62, 5.516, 20.228], [-0.147, 1.521, 22.286], [6.928, 7.845, 18.853], [1.484, 7.515, 16.84], [8.601, 2.933, 22.767], [3.207, 6.662, 20.054], [3.35, 1.522, 22.286], [5.106, 8.185, 22.759], [9.87, 5.385, 18.27], [3.355, 0.269, 23.868], [3.358, 9.301, 22.474], [8.59, 2.649, 20.687], [6.878, 1.246, 20.204], [-0.147, 4.048, 22.476], [3.208, 6.15, 15.38], [6.95, 2.53, 18.692], [1.866, 0.109, 14.127], [-0.401, 6.648, 14.693], [1.742, 0.219, 19.782], [1.775, 0.386, 11.69], [7.073, 3.888, 14.629], [7.958, 5.676, 16.165], [3.4, 8.381, 18.691], [3.658, 2.639, 18.466], [2.296, 9.874, 12.842], [3.092, 5.846, 17.899], [8.257, 3.312, 16.714], [7.158, 9.172, 16.084], [1.787, 8.505, 12.7], [3.853, 9.954, 12.824], [8.362, 8.411, 16.716], [7.253, 4.32, 16.112], [1.661, 1.233, 15.743], [5.802, 9.024, 16.786], [7.581, 0.145, 15.972], [5.853, 4.192, 16.684], [2.294, 6.191, 16.666], [5.737, 9.357, 13.175], [2.346, 4.697, 14.243], [8.872, 1.308, 17.148]]}, "run_times": ["melt and quench of 2 cells with the learned potential PET-MAD, 64 runs (170 atoms): 2,089 to 5,265 s each on 4 vCPUs (AMD EPYC, Intel Xeon).", "r²SCAN relaxation, 128 runs (170 atoms): 126 to 1,198 s each on 16 vCPUs (AMD EPYC, Intel Xeon).", "HSE06 single point, 4 runs (170 atoms): 763 to 935 s each on 16 vCPUs (Intel Xeon)."]}